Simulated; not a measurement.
{"material": "amorphous SiO₂/largely crystalline HfO₂ with an oxide layer of 75% Po and 25% La", "family": "dipole layers between amorphous silica and largely crystalline hafnia", "design": {"dopant": "La", "codopant": "Po", "share": 75}, "added_cations_1e14_per_cm2": {"La": 1.81, "Po": 5.44}, "method": "Learned potentials made this structure. NEP89 quenched the two films, and PET-MAD relaxed them, and then, with every mass set to 25 u, melted the middle of the stack at 5000 K, held it at 3200 K for 4.5 ps, cooled it to 1400 K in 9 ps and then to 100 K, and relaxed it. r²SCAN at 500 eV (PAW, Γ point, dipole correction) then relaxed it for up to 12 steps, towards 0.12 eV/Å. Atoms tagged 0 stayed where the potentials put them, and those tagged 2 moved as one body. The undoped stacks' and crystalline oxides' values were calculated beforehand in the DFT code, with the same PAW files. A threshold shift is the vacuum step of a blank, which is the same stack with a layer of HfO₂, less this stack's.", "check_against_measurements": "This method missed its check: for six elements, differences between mean shifts were 0.32 V off, where 0.25 was allowed and predicting no change gives 0.44. That supports a large change's direction, and not its size. The other quantities are unchecked. No measured shift was compared for Po.", "limits": "There is no silicon channel, gate metal or fixed charge, and the layer was put at the interface by hand. The potentials have no explicit long-range electrostatics. PET-MAD's energies favour large dipoles more than r²SCAN's do, so it probably exaggerates differences between layers. The slab's free faces can set its gap. The melt's height is fixed by an assumed volume for each oxide, which the added thickness mostly repeats.", "note": "This is one small glass. Its step scatters from glass to glass by 0.6 to 1.2 V, depending on the layer, so only the mean of many is a prediction. A state's shares are as the DFT code divides it among the atoms, and another division would give other shares.", "zero_of_the_shifts": "The blank only adds HfO₂ to HfO₂, which should shift nothing, yet its vacuum step lies 0.26 ± 0.05 V from that of the stack with no layer, for an unknown cause. So the zero of these shifts is unsure by about that much, and those from the blank were mostly more negative than the measured ones.", "threshold_shift_of_all_cells_V": {"mean": -0.697, "standard_error": 0.066, "cells": 127, "mean_from_the_stack_with_no_layer": -0.438}, "r2SCAN": {"vacuum_step_hafnia_less_silica_eV": -1.911, "slab_gap_eV": 2.795, "highest_filled_state_shares": {"O": 0.95, "Si": 0.01, "Hf": 0.01, "Po": 0.02, "La": 0.02}, "lowest_empty_state_shares": {"O": 0.45, "Si": 0.01, "Hf": 0.02, "Po": 0.52, "La": 0.01}, "threshold_shift_V": 0.573, "largest_force_left_eV_per_angstrom": 0.393, "dopants": {"La": {"effective_coordination_number": 4.64, "oxygen_bond_angstrom": 2.359, "share_of_its_oxygens_on_Si": 0.78, "share_of_its_oxygens_on_Hf": 0.11}, "Po": {"effective_coordination_number": 3.84, "oxygen_bond_angstrom": 2.101, "share_of_its_oxygens_on_Si": 0.25, "share_of_its_oxygens_on_Hf": 0.5}}, "Si_O_Si_bridges": 41, "oxygens_on_one_Si": 14, "O_O_bonds": 0}, "structure_from_the_learned_potentials": {"cell_angstrom": [10.5, 10.5, 30.0], "elements": "O Si O O O O Si O O O Si O O O Si O O Si O Si O Si O O O Si O Si Si O Si Si O O O O Si O O O O O Si O O O O O Si Si Si Si O O O O O O O O Si O O Si Si Si O O Si O Si O Hf O O O Hf Hf Hf O O O Hf Hf O O O Hf Hf O O Hf O O O O Hf O O Hf Hf Hf O O O O O O Hf O Hf O O O O O Hf O Hf Hf O Hf O Hf O O O O O O Hf O Hf O O O O O Hf Hf O O O O O Po Po O Po Po O O La O La O O O Po O O O O O O Po O", "tags": "10101111011001011011101010001011110111000010000100101010010000010110110022222221112212211212111112211222112221112121212121212121221122121211121111111111111111111111111", "positions_angstrom": [[6.752, 9.858, 10.707], [9.276, 6.598, 8.982], [10.421, 10.337, 12.654], [2.996, 5.014, 5.265], [9.126, 0.371, 10.436], [4.446, 4.556, 15.139], [1.821, 4.247, 13.137], [5.31, 9.873, 16.882], [1.563, 6.036, 6.996], [8.758, 6.327, 10.48], [0.076, 0.38, 11.134], [9.256, 2.443, 7.55], [2.486, 1.594, 8.99], [0.831, 9.062, 17.354], [8.118, 1.306, 7.439], [5.557, 9.521, 13.021], [5.042, 5.472, 12.745], [5.619, 5.34, 8.536], [1.202, 10.097, 10.267], [2.674, 0.282, 9.968], [1.159, 3.245, 14.353], [3.418, 9.474, 7.519], [9.115, 4.394, 15.511], [8.483, 7.932, 8.464], [3.354, 0.688, 11.345], [4.455, 5.193, 5.968], [5.246, 6.572, 5.606], [1.819, 4.564, 6.333], [7.228, 2.978, 12.494], [4.248, 5.209, 7.626], [4.663, 4.178, 13.604], [0.48, 3.394, 10.49], [10.357, 8.163, 14.146], [0.608, 1.905, 11.083], [0.328, 7.123, 8.929], [8.17, 8.944, 12.766], [6.7, 8.918, 12.058], [9.478, 3.895, 10.788], [0.644, 3.569, 8.837], [4.739, 2.2, 7.682], [10.146, 8.079, 6.554], [4.772, 8.794, 6.943], [9.468, 9.411, 13.632], [6.522, 4.073, 8.017], [7.016, 1.912, 6.405], [3.622, 9.763, 9.122], [6.17, 6.789, 8.064], [6.981, 1.848, 11.366], [5.922, 2.996, 6.926], [5.887, 7.631, 6.691], [7.55, 0.704, 10.341], [8.675, 8.676, 7.038], [5.537, 7.402, 14.835], [8.685, 10.321, 7.087], [1.387, 4.24, 11.561], [0.257, 4.085, 6.23], [2.465, 3.141, 6.854], [1.851, 7.133, 18.729], [2.119, 8.528, 7.372], [7.323, 1.287, 8.853], [10.026, 3.853, 7.683], [3.101, 0.407, 6.786], [5.366, 3.873, 5.666], [5.091, 6.448, 11.396], [0.922, 7.451, 7.435], [1.544, 7.597, 17.172], [8.445, 2.462, 13.397], [9.201, 5.213, 8.083], [8.838, 5.157, 11.594], [5.301, 5.446, 10.11], [3.167, 1.871, 7.534], [7.318, 8.254, 6.2], [9.746, 2.378, 23.205], [8.391, 9.382, 24.666], [3.14, 5.878, 24.676], [8.39, 5.877, 24.667], [9.759, 5.876, 23.198], [7.089, 4.125, 24.305], [9.758, 9.379, 23.197], [9.443, 2.366, 21.02], [1.701, 4.134, 18.881], [5.678, 6.058, 17.306], [1.844, 7.627, 24.306], [7.096, 7.628, 24.297], [9.541, 5.832, 21.058], [8.332, 0.642, 22.715], [5.941, 2.38, 24.734], [0.4, 2.404, 19.254], [8.233, 7.66, 20.578], [3.082, 4.12, 22.724], [1.692, 2.433, 20.808], [1.836, 0.63, 24.313], [1.669, 0.698, 19.0], [4.261, 9.402, 21.086], [7.121, 0.164, 18.668], [6.996, 9.454, 20.914], [5.593, 9.361, 19.456], [0.688, 2.378, 24.735], [5.611, 4.125, 22.921], [9.983, 6.298, 14.792], [2.986, 4.067, 20.59], [4.506, 5.878, 23.203], [0.363, 4.125, 22.922], [5.951, 5.883, 24.725], [1.737, 5.836, 20.878], [6.965, 4.284, 18.886], [3.095, 7.63, 22.721], [5.61, 0.632, 22.921], [4.494, 2.379, 23.212], [9.641, 0.691, 19.055], [2.986, 0.705, 20.6], [4.381, 7.716, 19.174], [5.952, 9.376, 24.727], [8.953, 10.35, 14.887], [5.621, 7.629, 22.909], [6.94, 2.278, 20.398], [7.089, 0.631, 24.304], [4.288, 5.848, 20.987], [4.506, 9.38, 23.205], [0.332, 9.536, 19.277], [3.132, 2.381, 24.694], [2.954, 7.558, 20.584], [8.333, 4.119, 22.716], [8.205, 4.146, 20.554], [0.699, 5.881, 24.729], [0.592, 2.484, 17.059], [3.14, 9.381, 24.677], [1.788, 9.253, 20.616], [0.362, 0.632, 22.922], [3.081, 0.642, 22.726], [5.679, 6.009, 19.278], [6.402, 7.394, 11.58], [1.838, 4.125, 24.312], [8.383, 2.38, 24.684], [7.389, 4.491, 11.968], [0.373, 7.628, 22.912], [7.077, 5.904, 20.784], [8.346, 7.63, 22.712], [8.22, 0.599, 20.547], [0.358, 5.794, 19.435], [6.897, 7.742, 19.054], [0.698, 9.375, 24.728], [9.8, 7.619, 19.231], [9.658, 4.134, 19.131], [1.786, 5.695, 13.84], [2.192, 3.543, 16.324], [5.797, 2.538, 18.683], [4.421, 4.056, 19.064], [7.452, 10.182, 16.567], [9.398, 2.449, 15.233], [4.456, 0.646, 19.168], [5.812, 3.002, 13.367], [3.502, 7.576, 13.885], [7.627, 1.701, 16.392], [4.329, 0.901, 13.211], [8.294, 6.997, 15.588], [9.527, 9.45, 21.017], [2.9, 7.945, 16.359], [3.233, 10.171, 16.662], [3.368, 1.909, 16.135], [0.664, 6.39, 16.553], [4.17, 2.389, 21.12], [9.542, 5.621, 12.945], [3.767, 7.297, 11.603], [3.177, 9.991, 14.671], [6.533, 5.868, 15.536], [3.307, 3.484, 13.037]]}, "structure_after_r2SCAN": {"cell_angstrom": [10.5, 10.5, 30.0], "elements": "O Si O O O O Si O O O Si O O O Si O O Si O Si O Si O O O Si O Si Si O Si Si O O O O Si O O O O O Si O O O O O Si Si Si Si O O O O O O O O Si O O Si Si Si O O Si O Si O Hf O O O Hf Hf Hf O O O Hf Hf O O O Hf Hf O O Hf O O O O Hf O O Hf Hf Hf O O O O O O Hf O Hf O O O O O Hf O Hf Hf O Hf O Hf O O O O O O Hf O Hf O O O O O Hf Hf O O O O O Po Po O Po Po O O La O La O O O Po O O O O O O Po O", "tags": "10101111011001011011101010001011110111000010000100101010010000010110110022222221112212211212111112211222112221112121212121212121221122121211121111111111111111111111111", "positions_angstrom": [[6.85, 9.838, 10.616], [9.276, 6.598, 8.982], [10.501, 10.316, 12.584], [2.996, 5.014, 5.265], [9.155, 0.515, 10.457], [4.361, 4.559, 15.056], [1.912, 4.274, 12.984], [5.656, 10.566, 15.891], [1.563, 6.036, 6.996], [8.792, 6.313, 10.478], [0.124, 0.429, 11.097], [9.256, 2.443, 7.55], [2.486, 1.594, 8.99], [0.983, 9.032, 16.963], [8.118, 1.306, 7.439], [5.64, 9.428, 12.861], [5.149, 5.585, 12.771], [5.619, 5.34, 8.536], [1.181, 10.115, 10.187], [2.668, 0.276, 9.943], [1.34, 3.23, 14.159], [3.418, 9.474, 7.519], [9.477, 4.34, 15.435], [8.483, 7.932, 8.464], [3.336, 0.638, 11.337], [4.455, 5.193, 5.968], [5.246, 6.572, 5.606], [1.819, 4.564, 6.333], [7.263, 2.997, 12.468], [4.248, 5.209, 7.626], [4.698, 4.245, 13.538], [0.506, 3.396, 10.46], [10.51, 8.093, 13.972], [0.7, 1.94, 11.118], [0.328, 7.123, 8.929], [8.285, 8.801, 12.594], [6.803, 8.84, 11.91], [9.479, 3.819, 10.769], [0.644, 3.569, 8.837], [4.739, 2.2, 7.682], [10.146, 8.079, 6.554], [4.772, 8.794, 6.943], [9.569, 9.301, 13.467], [6.522, 4.073, 8.017], [7.016, 1.912, 6.405], [3.622, 9.763, 9.122], [6.17, 6.789, 8.064], [6.911, 1.81, 11.402], [5.922, 2.996, 6.926], [5.887, 7.631, 6.691], [7.575, 0.734, 10.33], [8.675, 8.676, 7.038], [5.782, 7.544, 14.779], [8.685, 10.321, 7.087], [1.4, 4.332, 11.445], [0.257, 4.085, 6.23], [2.465, 3.141, 6.854], [2.116, 7.335, 18.487], [2.119, 8.528, 7.372], [7.323, 1.287, 8.853], [10.026, 3.853, 7.683], [3.101, 0.407, 6.786], [5.366, 3.873, 5.666], [5.139, 6.421, 11.313], [0.922, 7.451, 7.435], [1.814, 7.641, 16.878], [8.484, 2.515, 13.351], [9.201, 5.213, 8.083], [8.859, 5.106, 11.535], [5.306, 5.348, 10.107], [3.167, 1.871, 7.534], [7.318, 8.254, 6.2], [10.214, 2.264, 22.858], [8.86, 9.268, 24.318], [3.609, 5.764, 24.328], [8.859, 5.763, 24.32], [10.227, 5.763, 22.851], [7.558, 4.011, 23.957], [10.227, 9.265, 22.849], [9.929, 2.239, 20.657], [2.043, 4.053, 18.455], [6.224, 5.859, 17.012], [2.312, 7.513, 23.958], [7.564, 7.514, 23.949], [9.977, 5.74, 20.692], [8.801, 0.528, 22.368], [6.41, 2.266, 24.386], [0.722, 2.265, 18.909], [8.619, 7.537, 20.264], [3.551, 4.006, 22.377], [2.182, 2.332, 20.385], [2.305, 0.516, 23.965], [1.976, 0.561, 18.637], [4.647, 9.271, 20.807], [7.291, 0.158, 18.523], [7.416, 9.303, 20.714], [5.995, 9.196, 19.299], [1.157, 2.264, 24.388], [6.08, 4.012, 22.573], [10.285, 6.209, 14.625], [3.325, 4.057, 20.209], [4.975, 5.764, 22.856], [0.831, 4.011, 22.575], [6.419, 5.769, 24.378], [2.121, 5.745, 20.419], [7.228, 4.06, 18.724], [3.563, 7.516, 22.374], [6.079, 0.518, 22.573], [4.963, 2.265, 22.865], [9.947, 0.532, 18.695], [3.295, 0.5, 20.218], [4.744, 7.589, 18.853], [6.42, 9.262, 24.379], [8.98, 10.248, 14.668], [6.09, 7.516, 22.562], [7.399, 2.177, 20.314], [7.558, 0.517, 23.957], [4.677, 5.759, 20.696], [4.974, 9.266, 22.857], [0.688, 9.383, 18.943], [3.601, 2.267, 24.346], [3.336, 7.467, 20.262], [8.802, 4.005, 22.369], [8.618, 4.034, 20.245], [1.168, 5.768, 24.382], [0.819, 2.416, 16.776], [3.608, 9.267, 24.33], [2.178, 9.201, 20.338], [0.831, 0.518, 22.574], [3.55, 0.528, 22.379], [6.064, 5.887, 18.947], [6.467, 7.341, 11.413], [2.306, 4.011, 23.964], [8.851, 2.266, 24.337], [7.388, 4.488, 11.878], [0.842, 7.515, 22.565], [7.487, 5.803, 20.454], [8.814, 7.516, 22.364], [8.603, 0.479, 20.243], [0.675, 5.746, 18.977], [7.26, 7.675, 18.751], [1.167, 9.261, 24.381], [10.08, 7.513, 18.85], [10.009, 4.045, 18.776], [1.826, 5.71, 13.736], [2.42, 3.643, 16.176], [5.989, 2.414, 18.8], [4.692, 4.104, 18.714], [7.665, 10.252, 16.34], [9.734, 2.425, 15.039], [4.636, 0.222, 18.711], [5.874, 3.087, 13.372], [3.723, 7.755, 13.709], [8.063, 1.719, 16.304], [4.583, 0.935, 13.017], [8.567, 6.952, 15.424], [9.95, 9.324, 20.678], [3.159, 7.947, 16.076], [3.6, 10.355, 16.396], [3.601, 1.989, 16.179], [0.948, 6.299, 16.502], [4.724, 2.256, 20.564], [9.56, 5.539, 12.896], [3.814, 7.266, 11.461], [3.261, 10.176, 14.449], [6.855, 5.965, 15.165], [3.424, 3.6, 12.784]]}, "run_times": ["melt and quench of 2 cells with the learned potential PET-MAD, 64 runs (167 atoms): 2,121 to 5,614 s each on 4 vCPUs (AMD EPYC, Intel Xeon).", "r²SCAN relaxation, 128 runs (167 atoms): 525 to 2,650 s each on 16 vCPUs (AMD EPYC, Intel Xeon).", "HSE06 single point, 4 runs (167 atoms): 605 to 1,013 s each on 16 vCPUs (AMD EPYC)."]}